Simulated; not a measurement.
{"formula": "TiP4", "space_group": "C2/c", "property": "electric field gradients and quadrupole couplings", "method": {"name": "r²SCAN", "program": "dft", "known_error": "In our tests on 74 crystals, none a known magnet or with a U, 83 quadrupole couplings lay typically 10% from the measured ones, but small ones can be far off, and in four salts with nearly degenerate d orbitals Fe's Mössbauer splittings were mostly 1.6 to 3 times too large."}, "notes": ["The gradients are for atoms at rest. Vzz is the tensor's principal value of largest size. A coupling is the size of eQVzz/h, for the isotope's tabulated quadrupole moment Q (Stone, IAEA, INDC(NDS)-0833, 2021). A site's number counts its element's sites in the structure's order.", "The gradients are those of the magnetic state, whose order, uneven filling of the orbitals or slight distortion can give a site a gradient or an asymmetry that the structure's symmetry forbids. Where it makes a site's atoms differ, the largest is given. An NQR line leaves out the hyperfine field of that order, which would split it.", "The remaining notes are on the crystal's structure and ground state.", "r²SCAN can give a metal moments that are too large, or that the real one lacks, and can choose the wrong order."], "caution": "Some of these results are doubtful; see the notes after them.", "structure": {"cell": {"a": 5.361, "b": 11.403, "c": 6.118, "beta": 112}, "sites": [["Ti", "4e", 0, 0.0641, 0.25], ["P", "8f", 0.2211, 0.2715, 0.8135], ["P", "8f", 0.2205, 0.4068, 0.3182]], "relaxed_in": "r²SCAN", "starting_structure": "a calculated one from the Alexandria database"}, "values": {"sites": {"Ti": {"Vzz_1e21_V_per_m2": 2.15, "asymmetry": 0.29, "Vzz_axis": "at 69° to its shortest bond (to P)", "isotope": "49Ti", "quadrupole_coupling_size_MHz": 12.8, "highest_NQR_line_MHz": 2.73}, "P1": {"Vzz_1e21_V_per_m2": -7.57, "asymmetry": 0.1}, "P2": {"Vzz_1e21_V_per_m2": -9.29, "asymmetry": 0.83}}}, "ground_state": {"method": "r²SCAN", "program": "dft", "energy_above_hull_meV_per_atom": 47, "magnetic_order": "antiferromagnetic"}, "notes_on_the_results": {"notes": ["At P1 and P2, a coarser mesh of k-points may change the gradient by up to a quarter, or by 0.04 × 10²¹ V/m² where it is small.", "Where the asymmetry is near 1, Vzz's sign and axis say little.", "The remaining notes are on the crystal's structure and ground state.", "In its magnetic order, a distortion strains the crystal by up to 0.4% and shifts atoms by up to 0.01 Å, which is averaged out in the structure that is given."]}, "run_times": {"this_property": ["r²SCAN single point with electric field gradients, 2 runs (20 atoms, spin-polarised): 46 s (240 k-points) and 99 s (576 k-points) on 16 vCPUs (AMD EPYC)."]}}